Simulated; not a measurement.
{"formula": "Ca4BiSbN", "space_group": "I4mm", "property": "orbital make-up of the electronic states", "method": {"name": "r²SCAN+rVV10, with Löwdin's projections of the states", "program": "our DFT code", "known_error": "In our tests on 61 crystals, our DFT code and VASP agreed within 0.05 eV on a centre and 1 point on a share nine times in ten, but another choice of orbitals often changes a share by 10 to 60% of itself, and typically moves a centre by 0.1 eV, or by 0.3 for an early metal's d and 0.7 for a metal's p."}, "notes": ["Our DFT code projects the states on free atoms' orbitals, made orthogonal by Löwdin's method, and our own script averages over energy, so counts and shares are approximate.", "A shell's centre is the mean energy of the middle 80% of its filled states, over all its element's atoms, and its marks are the means around their 10% and 90% points. Its count includes its share of the bonds, so a formally empty shell has one too.", "What a shell has below the lowest energy that is counted, as in the 2s bands of N, O and F, is left out, so its count can be short.", "Energies are from the Fermi level, and states are counted down to −12 eV, or −17 for Bi 6s and Sb 5s. A shell may have gaps between its marks, so its centre is a mean and needn't be a level. Weight in a distant band can pull a mark far out, and the centre too.", "Densities of states are of both spins, and are converged to about 5%, except beside narrow peaks and in dips. Those at the Fermi level are averaged over about 0.1 eV, so beside a steep edge they take in its tail.", "The rest of the states lies in shells that aren't named, such as most elements' outer s, or in no orbital, as between the atoms. Most metals' empty p shells aren't projected on, so their neighbours' counts and shares take in part of that weight.", "The empty d shell of Ca is projected on for the shares, and not for the counts.", "The d shell of Ca is wide enough to take in part of the neighbours' states, so its weight at the Fermi level can be too high.", "These states are calculated without spin–orbit coupling, which would split Bi 6p and Sb 5p."], "structure": {"cell": {"a": 4.78, "c": 16.049}, "sites": [["Ca", "2a", 0, 0, 0], ["Ca", "2a", 0, 0, 0.3137], ["Ca", "4b", 0, 0.5, 0.1546], ["Bi", "2a", 0, 0, 0.7987], ["Sb", "2a", 0, 0, 0.5151], ["N", "2a", 0, 0, 0.157]], "relaxed_in": "r²SCAN+rVV10", "starting_structure": "a calculated one from the Open Quantum Materials Database"}, "values": {"filled_shells": {"Bi 6s": {"electrons_per_atom": 1.8, "centre_eV": -9.72, "lower_mark_eV": -9.9, "upper_mark_eV": -9.4}, "Bi 6p": {"electrons_per_atom": 4.7, "centre_eV": -1.0, "lower_mark_eV": -2.3, "upper_mark_eV": -0.3}, "Sb 5s": {"electrons_per_atom": 1.8, "centre_eV": -8.02, "lower_mark_eV": -8.2, "upper_mark_eV": -7.4}, "Sb 5p": {"electrons_per_atom": 4.8, "centre_eV": -1.03, "lower_mark_eV": -2.3, "upper_mark_eV": -0.3}, "N 2p": {"electrons_per_atom": 4.8, "centre_eV": -1.22, "lower_mark_eV": -2.3, "upper_mark_eV": -0.5}}, "states_at_the_fermi_level_per_eV_per_atom": 0.4, "mean_states_per_eV_per_atom_in_ranges_from_the_fermi_level": {"−1.5 to 0 eV": 1.1, "−0.3 to 0 eV": 0.67, "0 to 0.3 eV": 0.29, "0 to 1.5 eV": 0.095}, "shares_at_the_fermi_level_percent": {"Bi 6p": 33, "Sb 5p": 25, "Ca 3d": 21, "N 2p": 17, "the rest": 2}, "states_at_the_fermi_level_per_eV_per_atom_of_its_element": {"Ca 3d": 0.15, "Bi 6s": 0.004, "Bi 6p": 0.95, "Sb 5s": 0.005, "Sb 5p": 0.71, "N 2p": 0.49}}, "ground_state": {"method": "r²SCAN+rVV10", "program": "our DFT code", "energy_above_hull_meV_per_atom": 64, "magnetic_order": "none"}, "notes_on_the_results": {"notes": ["Within 1.5 eV of the Fermi level the density of states, per eV and atom and averaged over about 0.1 eV, is highest (2.24) at −0.80 eV. It stays above half of that from −0.97 to −0.28 eV. Within 1.5 eV of the Fermi level it is lowest (0.000) at +1.35 eV."]}, "run_times": {"this_property": ["Our DFT code, r²SCAN+rVV10 single point with density of states, 2 runs (7 atoms, 8×8×8 k-mesh, 14×14×14 k-mesh for the density of states): 30 to 35 s each on 16 vCPUs (AMD EPYC).", "Of these, the runs added for the analysis of the shells (methods run: r²SCAN+rVV10) used 9.3 vCPU-minutes.", "Of these, the runs added for the analysis of the Fermi level (methods run: r²SCAN+rVV10) used 8.0 vCPU-minutes.", "A calculation may also rest on runs that weren't added for it."]}}